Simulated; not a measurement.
{"formula": "MnS", "space_group": "Fm-3m", "property": "electronic permittivity and Born charges", "method": {"name": "HSE06 perturbation theory, with the ions held, on the structure from r²SCAN, in its magnetic order and averaged over that order's domains", "program": "dft", "known_error": "In our tests of HSE06 on 15 magnetic insulators, beside four in which it gave no value or didn't finish, the electronic permittivity was typically 6% from the measured one, and no crystal's mean error was much over 10%, except in two compounds of Eu, whose values were 20 and 51% too high."}, "notes": ["The indices and the reflectance, at normal incidence, hold well below the gap and above the vibrations, and the polarisability is by Clausius and Mossotti's relation.", "The structure's stability wasn't tested in HSE06.", "The remaining notes are on the crystal's structure and ground state.", "A real form can lie above another if it is made at high pressure or temperature. DFT can also misrank two forms, as r²SCAN puts rutile above anatase, and hcp Co above bcc.", "The competing phase MnS in space group F-43m has its ions in tetrahedra, and isn't the usual form, which is rock salt.", "r²SCAN can choose the wrong magnetic order, or give one to a crystal that really has none."], "caution": "Some of these results are doubtful; see the notes after them.", "values": {"electronic_permittivity": 7.02, "refractive_index": 2.65, "principal_refractive_indices": [2.649, 2.649, 2.649], "birefringence": 0.0, "reflectance_below_the_gap": 0.204, "electronic_polarisability_Å3_per_formula_unit": 5.5, "electronic_permittivity_tensor": [[7.02, 0, 0], [0, 7.02, 0], [0, 0, 7.02]], "born_charges_e": [{"site": "Mn", "mean": 2.58}, {"site": "S", "mean": -2.58}]}, "measured": ["The measured electronic permittivity is 6.8, from infrared reflectance, on a pressed powder (Huffman and Wild, Physical Review, 1967).", "The measured refractive index is 2.73, for light of 671 nm (assessed by Fleischer et al., U.S. Geological Survey Bulletin 1627, 1984).", "An index that is measured with visible or near-infrared light lies above its long-wavelength limit, and the more so the nearer the light is to the gap.", "Measured: electronic permittivity 6.2 (α).", "Measured: refractive index 2.7 (at 589 nm, 298 K)."], "structure": {"cell": {"a": 5.168}, "sites": [["Mn", "4a", 0, 0, 0], ["S", "4b", 0.5, 0.5, 0.5]], "relaxed_in": "r²SCAN", "starting_structure": "a measured one from the Crystallography Open Database"}, "ground_state": {"method": "r²SCAN", "program": "dft", "energy_above_hull_meV_per_atom": 45, "magnetic_order": "antiferromagnetic"}, "notes_on_the_results": {"notes": ["The field's k-mesh was a little too coarse. So HSE06's response is corrected by half of the change that PBEsol+U shows from that mesh to a converged one, since HSE06's electronic permittivity changed by about that share in our tests. Uncorrected, the mean electronic permittivity is 6.84.", "The remaining notes are on the crystal's structure and ground state.", "The crystal lies 45 meV per atom above another structure of this formula, a measured one (COD 9008854) in space group F-43m.", "In its magnetic order, a distortion strains the crystal by up to 0.4%, which is averaged out in the structure that is given.", "Without a U, the gap in r²SCAN of a compound with moments on an open d shell can be several times too narrow."]}, "run_times": {"this_property": ["HSE06 single point (4 atoms, 64 k-points, spin-polarised): 9 s on 16 vCPUs (AMD EPYC).", "HSE06 DFPT permittivity and Born charges with their ground state (4 atoms, 64 k-points, spin-polarised): 86 s on 16 vCPUs (AMD EPYC).", "PBEsol+U single point, 2 runs (4 atoms, spin-polarised): 5 s (196 k-points) and 7 s (500 k-points) on 4 vCPUs (AMD EPYC).", "PBEsol+U single point with band energies, 2 runs (4 atoms, 500 k-points, spin-polarised): 7 s (bands at 8 k-points) and 9 s (bands at 99 k-points) on 4 vCPUs (AMD EPYC).", "PBEsol+U DFPT permittivity and Born charges with their ground state (4 atoms, 64 k-points, spin-polarised): 12 s on 4 vCPUs (AMD EPYC).", "PBEsol+U DFPT permittivity and Born charges with their ground state (4 atoms, 242 k-points, 1,936-point k-mesh for the field's response in a reduced basis, 3,872-point k-mesh for the sum of the electric susceptibility, spin-polarised): 1.7 min on 16 vCPUs (AMD EPYC).", "Together these used 55 vCPU-minutes."]}}